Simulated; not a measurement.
{"formula": "La3MoO7", "space_group": "Pmn2_1", "property": "surface energy and band edges", "of": {"face": "(1 1 0)", "terminations": ["half a plane of O, with O at 0.49 Å beneath it as cut", "half a plane of O, with 2 O at 0.59 Å and 2 O at 0.86 Å beneath it as cut"]}, "method": {"name": "r²SCAN+U (U = 2.7 eV on Mo) on a slab", "program": "dft"}, "notes": ["Those differ slightly, which adds to the error of any difference between the runs, and can by itself fail a check.", "The cut leaves half of one plane on each side, and a face that ends in a whole plane can have very different values.", "The slab's two sides differ, so its energy and stress are their means, and any pair of numbers is in the order of the terminations.", "In the slab, the orbitals that have a U started from the crystal's own filling. The free atoms were slightly shaken. The outer ions' other fillings weren't searched, and one may lie lower.", "The slab is bare and stoichiometric. A learned potential (PET-OMat) chose its cut and starting positions, from which r²SCAN+U relaxed it, with its middle held.", "The remaining notes are on the crystal's structure and ground state.", "The gap in r²SCAN+U may be too narrow, but a U on Mo or W can also open a gap in a crystal that is really a metal.", "r²SCAN+U can choose the wrong magnetic order, or give one to a crystal that really has none.", "A U can give moments to a compound with one d electron that really has none, as it does the metal SrVO₃, and VO₂, whose ions really pair.", "With a U, an order of the d orbitals can distort a crystal far more than it really does."], "caution": "Some of these results are doubtful; see the notes after them.", "structure": {"cell": {"a": 11.149, "b": 7.716, "c": 7.625}, "sites": [["La", "2a", 0, 0.2414, 0], ["La", "2a", 0, 0.7419, 0.0624], ["La", "4b", 0.2216, 0.499, 0.73], ["La", "4b", 0.2244, 0.9982, 0.3407], ["Mo", "2a", 0, 0.2534, 0.5319], ["Mo", "2a", 0, 0.7527, 0.5366], ["O", "2a", 0, 0.0043, 0.4631], ["O", "2a", 0, 0.5037, 0.6081], ["O", "4b", 0.12, 0.7139, 0.344], ["O", "4b", 0.1214, 0.2148, 0.7324], ["O", "4b", 0.1259, 0.7906, 0.7065], ["O", "4b", 0.1311, 0.4956, 0.0109], ["O", "4b", 0.1316, 0.9974, 0.0641], ["O", "4b", 0.1336, 0.2922, 0.3842]], "relaxed_in": "r²SCAN+U (U = 2.7 eV on Mo)", "starting_structure": "a calculated one from the Materials Project", "slab": {"atoms": 88, "thickness_A": 12.7, "surface_cell": {"a": 7.62, "b": 13.56, "gamma": 90.0}}}, "values": {"mean_surface_energy_J_per_m2": null, "ionisation_energy_eV": null, "electron_affinity_eV": null}, "ground_state": {"method": "r²SCAN+U", "program": "dft", "energy_above_hull_meV_per_atom": 6, "magnetic_order": "ferromagnetic", "kind_of_order_is_decided_in_this_method": false}, "notes_on_the_results": {"notes": ["The slab, or the cell that it's set against, may not have kept the crystal's state of spins and orbitals. So its figures are unreliable, and none is given as a value.", "The cut breaks 13.5 La–O (2.43 to 2.67 Å) and 1.9 Mo–O (1.99 to 2.00 Å) bonds per nm², besides 1.0 La–O (3.23 Å) contacts, for the two new faces together.", "The remaining notes are on the crystal's structure and ground state.", "The crystal's relaxation began in space group Pnma with 44 atoms in the primitive cell, and didn't keep that symmetry.", "The crystal lies 6 meV per atom above another structure of this formula, one from the Materials Project in space group P2_12_12_1.", "The magnetic order is undecided, since the lowest states are too close to rank with confidence.", "The gap depends on the order: in r²SCAN+U and on the same k-points, another state, with opposed spins and no net moment, has a gap that is 0.10 eV wider."], "on_the_method": {"known_error": "None applies, since it gives no value."}}, "run_times": {"this_property": ["The learned potential PET-OMat, first guess at the structure, which DFT may not use (44 atoms): 17 s on 4 vCPUs (AMD EPYC).", "The learned potential PET-OMat, screening and relaxations of candidate slabs, 4 runs: from 5.2 min (at most 96 atoms, 1 face) to 20 min (at most 200 atoms, 7 faces) on 16 vCPUs (Intel Xeon), summing to 48 min.", "r²SCAN+U single point, 4 runs (132 atoms, spin-polarised, cell with vacuum): from 28 min (6 k-points) to 4.3 h (28 k-points) on 32 vCPUs, summing to 7.3 h.", "r²SCAN+U single point, 18 runs (spin-polarised): from 33 s (44 atoms, 24 k-points) to 12 min (132 atoms, 6 k-points, cell with vacuum) on 16 vCPUs (AMD EPYC), summing to 86 min.", "r²SCAN+U relaxation in a fixed cell, 10 runs (spin-polarised): from 4.3 min (44 atoms, 24 k-points, 13 steps) to 25 min (88 atoms, 6 k-points, cell with vacuum, 16 steps) on 16 vCPUs (AMD EPYC), summing to 2.0 h.", "r²SCAN+U relaxation in a fixed cell (132 atoms, 6 k-points, spin-polarised, cell with vacuum, 9 steps): 10 min on 32 vCPUs (AMD EPYC).", "r²SCAN+U single point with band energies, 2 runs (spin-polarised): 34 s (44 atoms, 18 k-points, bands at 1 k-point) and 16 min (132 atoms, 12 k-points, bands at 17 k-points, cell with vacuum) on 16 vCPUs (AMD EPYC).", "HSE06 single point with band energies (44 atoms, 18 k-points, bands at 2 k-points, spin-polarised): 3.2 min on 32 vCPUs (AMD EPYC).", "PBEsol+U single point, 2 runs (44 atoms, 4 k-points, spin-polarised): 26 to 30 s each on 4 vCPUs.", "PBEsol+U search for the lowest filling of the orbitals (44 atoms, 4 k-points, spin-polarised, light settings): 11 min on 4 vCPUs (AMD EPYC).", "HSE06 single point with band energies (44 atoms, 18 k-points, bands at 2 k-points, spin-polarised): 17 min on 32 vCPUs (AMD EPYC).", "Together these used 322 vCPU-hours.", "These runs were for 7 cuts of its faces together."]}}